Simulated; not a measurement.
{"formula": "CoVSe4", "space_group": "Cm", "property": "band gap", "method": {"name": "HSE06, without phonons or spin–orbit coupling", "program": "dft", "known_error": "In our tests HSE06 closed several narrow gaps, of up to 0.3 eV, and an optical one of 0.75 eV. A zero can also be false where the real crystal has a lower symmetry."}, "notes": ["The calculation keeps the crystal's symmetry, so it could miss a gap that needs orbitals or charges to order, or atoms to pair."], "structure": {"cell": {"a": 12.824, "b": 3.383, "c": 5.762, "beta": 112.27}, "sites": [["Co", "2a", 0, 0, 0], ["V", "2a", 0.4926, 0, 0.5835], ["Se", "2a", 0.1015, 0, 0.4436], ["Se", "2a", 0.3958, 0, 0.1014], ["Se", "2a", 0.6316, 0, 0.9804], ["Se", "2a", 0.8581, 0, 0.5891]], "relaxed_in": "r²SCAN+rVV10", "starting_structure": "a calculated one from the Alexandria database"}, "values": {"band_gap_eV": 0.0}, "ground_state": {"method": "r²SCAN+rVV10", "program": "dft", "energy_above_hull_meV_per_atom": 31, "band_gap_eV": 0.0, "magnetic_order": "none"}, "notes_on_the_results": {"notes": ["The valence and conduction bands overlap, by at least 0.22 eV.", "The remaining notes are on the crystal's structure and ground state.", "The crystal's relaxation began in space group P1 with 6 atoms in the primitive cell, and ended within 0.03 Å of the higher symmetry of space group Cm."]}, "run_times": {"this_property": ["HSE06 single point with band energies (6 atoms, 128 k-points, bands at 7 k-points): 33 s on 16 vCPUs (AMD EPYC).", "HSE06 single point (6 atoms, 128 k-points): 24 s on 16 vCPUs (AMD EPYC).", "Together these used 15 vCPU-minutes."]}}